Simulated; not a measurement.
{"formula": "Zr3Al", "space_group": "Pm-3m", "property": "relaxed structure and ground state", "method": {"name": "vdW-DF-cx", "program": "VASP 6.6.1", "in_general": "The crystal is relaxed with density functional theory in VASP, a plane-wave PAW code, using vdW-DF-cx, a nonlocal van der Waals functional, with spin. DFT starts from a learned potential's guess (PET-MAD or PET-OMat) where that lies near the starting structure, and from the starting structure too where the guess goes far. A few collinear magnetic orders are tried wherever a moment survives, and the relaxation keeps the starting symmetry unless such an order lowers it. All this is at 0 K, for perfectly ordered crystals, without zero-point energy, spin–orbit coupling or a Hubbard U. VASP gives the energies, forces and stresses, and our own optimiser moves the atoms and the cell, with the stress corrected for the finite cutoff."}, "structure": {"cell": {"a": 4.338}, "sites": [["Zr", "3c", 0, 0.5, 0.5], ["Al", "1a", 0, 0, 0]], "relaxed_in": "vdW-DF-cx", "starting_structure": "a calculated one from the Materials Project", "before_relaxation": {"space_group": "Pm-3m", "cell": {"a": 4.377}, "sites": [["Zr", "3c", 0, 0.5, 0.5], ["Al", "1a", 0, 0, 0]]}}, "values": {"volume_Å3_per_atom": 20.41, "density_g_per_cm3": 6.12, "formation_energy_eV_per_atom": -0.317, "band_gap_eV": 0.0, "magnetic_order": "none"}, "notes_on_the_results": {"notes": ["Relaxed Zr₃Al: space group Pm-3m, 4 atoms in the primitive cell, 20.41 Å³ per atom, 6.12 g/cm³", "Neighbours: Zr has 8 Zr at 3.07 Å and 4 Al at 3.07 Å [cuboctahedron]. Al has 12 Zr at 3.07 Å [cuboctahedron].", "Formation energy: −0.317 eV per atom, from hcp Zr (space group P6_3/mmc) and fcc Al (space group Fm-3m).", "Magnetism: no moments. No lower state came from starting with parallel or opposed spins.", "Band gap (vdW-DF-cx): none, so it is a metal. The density of states at the Fermi level, averaged over about 0.1 eV, is 0.66 per eV per atom."]}, "run_times": {"this_calculation": ["VASP, vdW-DF-cx single point, 8 runs (light settings): from 19 s (4 atoms, 54 k-points, spin-polarised) to 58 s (8 atoms, 5×5×5 k-mesh, spin-polarised) on 16 vCPUs, summing to 5.1 min.", "The learned potential PET-OMat, finite-difference Hessian to precondition DFT's relaxation, 2 runs (4 atoms): 8 to 11 s each on 4 vCPUs (AMD EPYC).", "VASP, vdW-DF-cx relaxation, 2 runs (4 atoms): 46 s (256 k-points, 4 steps) and 85 s (1,372 k-points, 3 steps) on 16 vCPUs (AMD EPYC).", "VASP, vdW-DF-cx single point with band energies (4 atoms, 9×9×9 k-mesh, bands at 68 k-points): 39 s on 16 vCPUs (Intel Xeon).", "Together these used 2.1 vCPU-hours."]}}